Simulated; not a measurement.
{"film": "amorphous In–Ga oxide (In:Ga = 1:1)", "defect": "two added H, from a split H₂", "method": "Plane-wave PAW DFT in VASP 6.6.1, with the potentials In_d, Ga_d_GW, Zn, O and H, at 450 eV, in a periodic amorphous cell of about 72 metal atoms, made self-consistent at the one k-point (¼, ¼, ¼). Each run begins with a rough one in PBEsol, which in a charged cell gives a BRMIX warning, as it starts from neutral atoms. Every run is a single point at a structure that r²SCAN relaxed in our DFT code, in a cell that a learned potential had quenched. A defect's structure is a minimum from a search about one site. It needn't be the lowest there, nor its charge the stable one. The cell has one defect for about 100 O, and a uniform background cancels any charge. Its O are matched to the perfect film's by the least movement, which also names any vacant site, and a distance from the defect is from the nearest of that site and its H. r²SCAN and LAK are meta-GGAs, and HSE06 is a screened hybrid. A shift is a core electron's binding energy, as XPS sees it, less its element's mean in the perfect cell. An initial-state shift has no hole, and is that of the depth of r²SCAN's 1s level, for the metals too. A shift with the hole comes from the cost in total energy of taking an electron from one atom's O 1s, In 3d, Ga 2p or Zn 2p shell and out of the cell, while the valence electrons relax, without spin, and the atoms and the other core electrons are held. That cost less the 1s level's depth is set against its mean over eight O, or two atoms of that metal, drawn at random from the perfect cell, and the difference is added to the initial-state shift. A defect's cell is aligned with the perfect one on the levels of the half of the atoms that lie furthest from the defect. The atoms described are any hydroxyl's O, the nearest metal to any H on metal and, where electrons are trapped, the nearby metal or pair of metals whose spheres gain most s electrons in r²SCAN. Beside an H, those must also match the metals that hold the electrons in our DFT code. If that leaves no O or no metal, the most changed one is added, which is that within 4 Å whose 1s level the defect moves most, up or down. In, Ga and Zn count as bonded to O within 2.65, 2.35 and 2.5 Å, and to H within 2.45, 2.2 and 2.25, and H to O within 1.3.", "film's_making": "The film is modelled by 8 cubic, periodic and stoichiometric cells of 180 atoms, with no surface and no hydrogen of their own. A learned potential cooled each from a melt, at 10 K/ps from 1,900 to 700 K, at no pressure. r²SCAN relaxed the cells to zero pressure, though a cube keeps a shear stress of about 1 GPa, and aged them: it put a vacancy (neutral, and +2) or a proton at each O, or a hydride beside each metal atom, relaxed, undid that and relaxed again, and kept any form that was over 0.04 eV lower with no O–O or metal–metal bond. A wider search can still find lower ones. A sputtered or ALD film isn't made so, and its structure may differ.", "known_errors": "An initial-state shift can have the wrong sign beside a defect: in our first 450 or so defects, r²SCAN's hole added 0.4 to 1.0 eV at a hydroxyl, and took 0.3 to 1.0 eV from a metal with trapped electrons, 0.2 ± 0.1 from a hydride's metal and 0.1 ± 0.2 from an O beside a vacancy. Beside a charged defect that was alone, with no free carriers, the shifts would be roughly 0.2 eV higher for each positive charge and lower for each negative one, which can be 100% of them, and that isn't added. The few drawn atoms leave the zero of the shifts with a hole unsure by about 0.04 eV, or 8% of a shift of 0.5 eV. In five defects' cells, a cutoff of 600 eV or four k-points moved r²SCAN's shifts by at most 0.01 eV, or 2% of their mean size. Between gases, such shifts were within about 5% of those of PySCF with all electrons, though each metal had only two or three gases. No larger cell was tried, and no second code has repeated a film.", "lab_check": "Against hydroxyls' measured O 1s shifts in eight crystalline hydroxides and oxyhydroxides, r²SCAN's were 14% (0.16 eV) off on average, mostly too small, which passes our bar of 25%. LAK's and HSE06's were 12% off. In amorphous InGaZnO₄, ZnGa₂O₄ and ZnAl₂O₄, seven separations of O 1s from a metal's line, less the same in that metal's own oxide, were 92% (0.23 eV) off in r²SCAN, which misses that bar, though the sources themselves scatter by 0.1 to 0.3 eV. The shifts of metal–metal bonds in GaSe and InSe had the right sign and were 33% too small, but are too few for a test. No shift at a vacancy or a hydride was checked.", "series": "XPS shifts: split H₂ molecules in amorphous In–Ga oxide (In:Ga = 1:1)", "cell": {"name": "cell 7, site 88", "atoms_with_no_defect": "In36 Ga36 O108", "side_Å": 13.26, "film's_density_g/cm³": 6.02}, "charge": "0", "hydrogen_is": "one H on metal and a hydroxyl", "atoms_within_4_Å_of_the_defect_or_described_below,_by_their_numbers_in_this_cell,_xyz_in_Å": "H 180: 0.00 0.00 0.00; H 181: -0.22 -0.80 1.67; O 97: 0.45 0.74 -0.44; In 20: -0.16 0.31 3.09; O 75: -2.11 0.35 0.10; Ga 58: -2.53 -0.94 1.36; O 91: -2.35 -0.37 3.05; O 124: -0.01 -1.32 -2.31; In 31: 1.43 0.21 -2.24; In 32: 1.61 2.01 0.80; O 88: -2.06 -2.60 0.76; In 21: -1.57 2.32 0.18; O 154: 2.03 0.75 2.38; O 160: -0.28 2.25 1.86; O 171: 0.60 -0.96 4.60; O 122: 1.16 -2.87 -0.20; O 82: 1.88 -3.04 2.91; Ga 67: 2.44 -2.92 1.12; O 162: 2.37 2.30 -1.23; In 11: -0.64 -3.97 0.18; In 22: 0.22 -2.98 4.51; Ga 43: 0.92 -2.88 -2.04; O 177: -0.06 3.64 -0.65; Ga 36: -1.75 -1.56 -2.88; O 99: 3.44 -1.34 0.84; O 74: -2.45 2.26 -1.83; O 137: 0.70 1.84 -3.28; O 140: -0.98 1.67 4.54; O 156: 3.15 -0.80 -2.12; In 6: -3.72 0.44 -1.15; Ga 54: 3.64 -0.14 2.29", "atoms": [{"line": "O 1s of atom 97", "is": "a hydroxyl's O", "neighbours_(and_how_many_O_each_metal_has)": "In at 2.12 Å (6 O), In at 2.12 Å (5 O), In at 2.64 Å (6 O); H at 0.972 Å", "from_the_defect_Å": 0.97, "in_the_perfect_film": "In at 2.01 Å (5 O), In at 2.04 Å (5 O), In at 2.22 Å (6 O)", "moved_from_there_Å": 0.3, "initial-state_shift_in_r²SCAN_eV": 0.63, "of_which_the_change_from_the_perfect_film_eV": 1.4, "shift_with_the_hole_eV": {"r²SCAN": 1.27, "LAK": 1.38, "HSE06": 1.27}}, {"line": "In 3d of atom 20", "is": "the nearest metal to an H on metal", "neighbours": "O at 2.11, 2.14, 2.29, 2.31 and 2.35 Å; H at 1.80 Å; nearest metal Ga at 3.19 Å", "from_the_defect_Å": 1.8, "in_the_perfect_film": "O at 2.06, 2.09, 2.18, 2.19 and 2.20 Å; nearest metal In at 3.18 Å", "moved_from_there_Å": 0.29, "initial-state_shift_in_r²SCAN_eV": -0.15, "of_which_the_change_from_the_perfect_film_eV": -0.52, "shift_with_the_hole_eV": {"r²SCAN": -0.34, "LAK": -0.35, "HSE06": -0.38}}], "other_atoms_within_4_Å": {"columns": "the atom (and its neighbours), its distance from the defect in Å, its initial-state shift in r²SCAN, and the change in that from the perfect film, in eV", "rows": ["O 75 (In2Ga) 2.14 -0.05 0.22", "Ga 58 (4 O) 2.34 -0.36 -0.08", "O 91 (In2Ga) 2.57 -0.24 -0.64", "O 124 (InGa2) 2.66 0.46 0.10", "In 31 (6 O, was 5 O) 2.67 0.40 0.34", "In 32 (5 O) 2.69 0.07 0.17", "O 88 (In2Ga) 2.73 -0.13 0.03", "In 21 (6 O) 2.80 0.12 0.36", "O 154 (In2Ga) 2.82 -0.63 -0.40", "O 160 (In4) 2.93 0.27 -0.06", "O 171 (In2Ga) 3.04 -0.08 -0.24", "O 122 (InGa2) 3.11 0.19 0.03", "O 82 (In2Ga) 3.31 -0.27 -0.01", "Ga 67 (4 O) 3.45 0.01 0.00", "O 162 (In2Ga2) 3.53 0.36 0.17", "In 11 (5 O) 3.53 -0.08 0.04", "In 22 (5 O) 3.60 0.37 -0.04", "Ga 43 (4 O) 3.65 0.04 0.05", "O 177 (InGa2) 3.70 0.83 0.18", "Ga 36 (4 O) 3.71 0.02 0.02", "O 99 (Ga3) 3.79 0.14 -0.05", "O 74 (In3Ga) 3.80 0.29 0.01", "O 137 (In3Ga) 3.83 0.84 0.21", "O 140 (In2Ga) 3.85 -0.46 -0.10", "O 156 (In2Ga) 3.89 -0.01 -0.02", "In 6 (6 O) 3.92 0.21 0.00", "Ga 54 (4 O) 3.96 -0.61 -0.21"]}, "initial-state_shifts_in_r²SCAN_of_the_cell's_107_O_other_than_a_hydroxyl's": {"mean_change_from_the_perfect_film_of_the_16_within_4_Å_eV": -0.04, "greatest_eV": {"here": 1.13, "at_the_same_sites_in_the_perfect_film": 1.08}, "number_over_+0.8_eV": {"here": 4, "at_the_same_sites_in_the_perfect_film": 2}}, "mean_seconds_for_one_hole_on_16_vCPUs,_with_the_last_two_starting_from_r²SCAN's_orbitals": {"the start in PBEsol": 310, "r²SCAN": 503, "LAK": 654, "HSE06": 2713}, "run_times": ["r²SCAN ground state, with core levels and field gradients, in VASP, 2 runs (180 to 182 atoms): 663 to 915 s each on 16 vCPUs (AMD EPYC).", "single points with a core hole in r²SCAN, then LAK, then HSE06, in VASP, 2 runs (182 atoms): 3,765 to 4,598 s each on 16 vCPUs (AMD EPYC, Intel Xeon).", "LAK ground state, with core levels and field gradients, in VASP (182 atoms): 879 s on 16 vCPUs (AMD EPYC).", "HSE06 ground state, with core levels and field gradients, in VASP (182 atoms): 3,795 s on 16 vCPUs (Intel Xeon)."]}